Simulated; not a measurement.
{"formula": "Mg2PdAu4", "space_group": "I4/mmm", "property": "orbital make-up of the electronic states", "method": {"name": "r²SCAN, with Löwdin's projections of the states", "program": "our DFT code", "known_error": "In our tests on 61 crystals, our DFT code and VASP agreed within 0.05 eV on a centre and 1 point on a share nine times in ten, but another choice of orbitals often changes a share by 10 to 60% of itself, and typically moves a centre by 0.1 eV, or by 0.3 for an early metal's d and 0.7 for a metal's p."}, "notes": ["Our DFT code projects the states on free atoms' orbitals, made orthogonal by Löwdin's method, and our own script averages over energy, so counts and shares are approximate.", "A shell's centre is the mean energy of the middle 80% of its filled states, over all its element's atoms, and its marks are the means around their 10% and 90% points. Its count includes its share of the bonds, so a formally empty shell has one too.", "Energies are from the Fermi level, and states are counted down to −12 eV. A shell may have gaps between its marks, so its centre is a mean and needn't be a level. Weight in a distant band can pull a mark far out, and the centre too.", "Densities of states are of both spins, and are converged to about 5%, except beside narrow peaks and in dips. Those at the Fermi level are averaged over about 0.1 eV, so beside a steep edge they take in its tail.", "These states are calculated without spin–orbit coupling, which would split Au 5d."], "caution": "Some of these results are doubtful; see the notes after them.", "structure": {"cell": {"a": 5.56, "c": 8.254}, "sites": [["Mg", "4c", 0, 0.5, 0], ["Pd", "2a", 0, 0, 0], ["Au", "8f", 0.25, 0.25, 0.25]], "relaxed_in": "r²SCAN", "starting_structure": "a calculated one from the Alexandria database"}, "values": {"filled_shells": {"Pd 4d": {"electrons_per_atom": 9.5, "centre_eV": -2.98, "lower_mark_eV": -5.5, "upper_mark_eV": -1.7}, "Au 5d": {"electrons_per_atom": 9.8, "centre_eV": -4.81, "lower_mark_eV": -6.4, "upper_mark_eV": -2.9}}, "states_at_the_fermi_level_per_eV_per_atom": 0.27, "mean_states_per_eV_per_atom_in_ranges_from_the_fermi_level": {"−1.5 to 0 eV": 0.29, "−0.3 to 0 eV": 0.26, "0 to 0.3 eV": 0.26, "0 to 1.5 eV": 0.27}, "shares_at_the_fermi_level_percent": {"Pd 4d": 13, "Au 5d": 12, "the rest": 74}, "states_at_the_fermi_level_per_eV_per_atom_of_its_element": {"Pd 4d": 0.25, "Au 5d": 0.056}}, "ground_state": {"method": "r²SCAN", "program": "our DFT code", "energy_above_hull_meV_per_atom": 51, "magnetic_order": "none"}, "notes_on_the_results": {"notes": ["Within 1.5 eV of the Fermi level the density of states, per eV and atom and averaged over about 0.1 eV, is highest (0.47) at the lower end of that range. Within 1.5 eV of the Fermi level it is lowest (0.20) at −0.40 eV.", "The rest of the states lies in shells that aren't named, such as most elements' outer s, or in no orbital, as between the atoms. At the Fermi level it is so large that the named shells are a poor description. Most metals' empty p shells aren't projected on, so their neighbours' counts and shares take in part of that weight."]}, "run_times": {"this_property": ["Our DFT code, r²SCAN single point with density of states (7 atoms, 9×9×9 k-mesh, 16×16×16 k-mesh for the density of states): 15 s on 16 vCPUs (AMD EPYC)."]}}